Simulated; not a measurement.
{"material": "amorphous SiO₂/largely crystalline HfO₂ with an oxide layer of P", "family": "dipole layers between amorphous silica and largely crystalline hafnia", "design": {"dopant": "P", "codopant": null, "share": 50}, "added_cations_1e14_per_cm2": {"P": 7.26}, "method": "Learned potentials made this structure. NEP89 quenched the two films, and PET-MAD relaxed them, and then, with every mass set to 25 u, melted the middle of the stack at 5000 K, held it at 3200 K for 4.5 ps, cooled it to 1400 K in 9 ps and then to 100 K, and relaxed it. r²SCAN at 500 eV (PAW, Γ point, dipole correction) then relaxed it for up to 12 steps, towards 0.12 eV/Å. Atoms tagged 0 stayed where the potentials put them, and those tagged 2 moved as one body. The undoped stacks' and crystalline oxides' values were calculated beforehand in the DFT code, with the same PAW files. A threshold shift is the vacuum step of a blank, which is the same stack with a layer of HfO₂, less this stack's. In trials with P alone, no chain of bonds joined the silica to the hafnia in 3 of 16 cells. The shift of such a cell is that of two separate faces with the oxide between them, and not of a bonded gate stack.", "check_against_measurements": "This method missed its check: for six elements, differences between mean shifts were 0.32 V off, where 0.25 was allowed and predicting no change gives 0.44. That supports a large change's direction, and not its size. The other quantities are unchecked. No measured shift was compared for P.", "limits": "There is no silicon channel, gate metal or fixed charge, and the layer was put at the interface by hand. The potentials have no explicit long-range electrostatics. PET-MAD's energies favour large dipoles more than r²SCAN's do, so it probably exaggerates differences between layers. The slab's free faces can set its gap. The melt's height is fixed by an assumed volume for each oxide, which the added thickness mostly repeats.", "note": "This is one small glass. Its step scatters from glass to glass by 0.6 to 1.2 V, depending on the layer, so only the mean of many is a prediction. A state's shares are as the DFT code divides it among the atoms, and another division would give other shares.", "zero_of_the_shifts": "The blank only adds HfO₂ to HfO₂, which should shift nothing, yet its vacuum step lies 0.26 ± 0.05 V from that of the stack with no layer, for an unknown cause. So the zero of these shifts is unsure by about that much, and those from the blank were mostly more negative than the measured ones.", "threshold_shift_of_all_cells_V": {"mean": -0.386, "standard_error": 0.126, "cells": 123, "mean_from_the_stack_with_no_layer": -0.117}, "r2SCAN": {"vacuum_step_hafnia_less_silica_eV": 1.036, "slab_gap_eV": 2.913, "highest_filled_state_shares": {"O": 0.95, "Si": 0.0, "Hf": 0.05, "P": 0.0}, "lowest_empty_state_shares": {"O": 0.66, "Si": 0.16, "Hf": 0.16, "P": 0.03}, "threshold_shift_V": -3.422, "largest_force_left_eV_per_angstrom": 0.323, "dopants": {"P": {"effective_coordination_number": 3.88, "oxygen_bond_angstrom": 1.531, "share_of_its_oxygens_on_Si": 0.25, "share_of_its_oxygens_on_Hf": 0.61}}, "Si_O_Si_bridges": 41, "oxygens_on_one_Si": 14, "O_O_bonds": 0}, "structure_from_the_learned_potentials": {"cell_angstrom": [10.5, 10.5, 30.0], "elements": "O Si Si Si O O O Si O O O Si Si O Si O Si Si Si O Si O O Si O O O Si Si O O O O O Si O O Si O O Si O O O O Si O O Si O O O O Si O Si O O O Si Si O O Si O O O O O O O O Hf O O Hf O O O O Hf O O Hf Hf O Hf O O O Hf O Hf O O O O O Hf O Hf O O O Hf O O Hf O O Hf Hf O O Hf O O O O Hf Hf O O O O Hf O Hf O O Hf O O O Hf O O O Hf O Hf O O Hf O O O P O O O P O O O O P O O P O O P O P O O O O P O P", "tags": "1110001111100100011011100101100111000101100000110010101100000111001000012121221112122112221111122121211122121111212222112211112222121122222211211111111111111111111111111111", "positions_angstrom": [[1.926, 2.499, 10.492], [2.716, 3.899, 10.825], [6.516, 7.241, 9.003], [1.159, 3.825, 5.813], [6.919, 7.622, 5.829], [6.469, 1.469, 6.05], [10.128, 4.066, 9.698], [0.103, 4.608, 11.14], [0.268, 1.933, 14.48], [6.734, 2.27, 10.477], [3.847, 9.289, 11.222], [8.874, 3.632, 6.138], [10.361, 4.846, 8.314], [3.494, 3.745, 12.2], [3.841, 4.795, 5.617], [1.033, 4.197, 7.4], [7.846, 0.888, 6.728], [7.075, 0.859, 9.791], [4.599, 9.424, 9.773], [4.77, 3.497, 5.218], [8.356, 6.692, 11.439], [10.04, 0.868, 10.147], [1.771, 8.163, 12.351], [8.081, 8.376, 6.713], [1.217, 0.791, 8.05], [9.317, 5.404, 11.697], [1.856, 8.238, 7.231], [3.419, 8.218, 12.353], [0.632, 10.446, 9.252], [8.982, 2.022, 6.432], [10.392, 9.069, 8.682], [5.907, 4.687, 12.486], [5.327, 7.98, 9.79], [7.123, 6.955, 12.467], [2.26, 1.358, 6.947], [3.602, 4.779, 7.216], [3.718, 9.927, 8.44], [10.026, 2.775, 13.37], [2.317, 4.683, 5.024], [0.426, 3.551, 12.324], [2.57, 1.126, 11.147], [7.567, 8.204, 8.272], [1.594, 2.268, 5.798], [10.159, 4.002, 5.187], [4.715, 6.122, 5.295], [6.066, 3.047, 6.101], [1.633, 5.135, 10.821], [5.81, 10.431, 9.727], [0.318, 7.854, 7.706], [0.245, 6.421, 8.48], [1.805, 10.389, 10.357], [8.157, 9.908, 6.171], [2.276, 0.889, 12.729], [4.162, 3.597, 8.158], [7.682, 5.25, 15.66], [5.686, 6.229, 12.796], [7.372, 3.883, 5.577], [3.384, 2.216, 7.759], [7.768, 0.681, 8.313], [3.17, 9.232, 7.064], [5.41, 7.195, 6.305], [3.975, 4.018, 9.724], [7.542, 6.469, 10.024], [0.152, 8.444, 12.673], [5.585, 6.609, 7.82], [2.811, 0.039, 6.171], [4.145, 1.394, 11.003], [9.612, 7.793, 6.585], [8.996, 4.578, 7.461], [4.389, 8.449, 6.373], [5.712, 3.369, 7.673], [4.293, 6.849, 12.134], [4.206, 10.473, 24.547], [7.984, 0.036, 11.02], [5.678, 10.474, 23.162], [3.152, 9.825, 20.653], [2.914, 8.73, 24.919], [8.199, 6.972, 22.968], [9.107, 1.766, 12.398], [1.763, 8.548, 21.293], [5.27, 2.862, 11.811], [8.202, 3.473, 22.969], [5.235, 1.854, 13.66], [4.206, 3.473, 24.55], [6.79, 5.226, 23.453], [9.609, 3.698, 20.363], [1.996, 1.085, 14.628], [5.674, 6.974, 23.16], [0.107, 1.723, 24.97], [0.107, 8.724, 24.972], [7.375, 0.244, 20.105], [1.664, 5.25, 21.421], [9.434, 3.276, 18.455], [6.915, 1.742, 21.368], [7.993, 4.948, 18.582], [2.953, 10.474, 22.961], [5.354, 8.722, 24.975], [8.169, 7.744, 16.796], [9.458, 3.473, 24.55], [10.422, 8.182, 14.208], [1.54, 5.228, 23.448], [0.342, 4.68, 17.689], [4.308, 7.906, 20.946], [1.806, 9.9, 15.465], [1.544, 1.725, 23.446], [0.422, 6.976, 23.157], [9.358, 10.133, 15.863], [6.794, 1.723, 23.455], [8.713, 3.048, 16.426], [0.082, 1.595, 18.339], [4.982, 9.371, 18.245], [2.528, 6.736, 20.743], [5.678, 3.474, 23.163], [9.443, 0.001, 19.916], [1.542, 8.726, 23.445], [0.427, 10.475, 23.156], [0.105, 5.225, 24.972], [5.352, 5.225, 24.976], [0.896, 6.877, 16.585], [6.104, 7.19, 20.761], [9.456, 6.974, 24.549], [8.204, 10.467, 22.969], [4.374, 0.844, 17.414], [1.506, 0.421, 19.999], [6.731, 5.27, 21.228], [7.608, 9.559, 16.239], [2.951, 3.476, 22.965], [9.461, 10.471, 24.549], [8.165, 5.226, 24.923], [8.167, 1.726, 24.924], [7.101, 6.202, 17.469], [2.911, 5.23, 24.919], [1.413, 6.594, 18.999], [6.994, 10.099, 18.094], [6.792, 8.724, 23.453], [2.947, 6.983, 22.963], [0.426, 3.476, 23.157], [2.915, 1.726, 24.918], [4.203, 6.975, 24.548], [5.355, 1.723, 24.975], [0.311, 8.826, 16.153], [7.815, 2.214, 19.158], [8.165, 8.723, 24.926], [7.76, 3.533, 20.846], [7.09, 3.125, 14.503], [6.537, 8.966, 14.469], [9.539, 7.829, 11.625], [6.066, 2.038, 14.913], [6.05, 7.508, 18.751], [5.135, 10.397, 19.961], [4.938, 8.446, 16.236], [9.356, 0.523, 11.494], [2.715, 5.303, 17.254], [5.2, 5.295, 17.27], [6.688, 0.845, 15.496], [3.935, 5.422, 19.486], [3.992, 4.929, 18.082], [4.032, 8.75, 13.845], [9.228, 3.983, 14.131], [0.238, 0.253, 19.102], [5.254, 2.794, 16.046], [3.188, 9.005, 18.845], [1.234, 5.894, 17.69], [10.227, 10.079, 12.323], [4.07, 2.214, 16.943], [5.406, 6.723, 14.399], [7.054, 8.844, 21.151], [0.431, 9.612, 18.083], [3.961, 3.282, 18.09], [5.235, 8.247, 14.748], [2.866, 2.301, 16.026], [8.229, 3.906, 15.317]]}, "structure_after_r2SCAN": {"cell_angstrom": [10.5, 10.5, 30.0], "elements": "O Si Si Si O O O Si O O O Si Si O Si O Si Si Si O Si O O Si O O O Si Si O O O O O Si O O Si O O Si O O O O Si O O Si O O O O Si O Si O O O Si Si O O Si O O O O O O O O Hf O O Hf O O O O Hf O O Hf Hf O Hf O O O Hf O Hf O O O O O Hf O Hf O O O Hf O O Hf O O Hf Hf O O Hf O O O O Hf Hf O O O O Hf O Hf O O Hf O O O Hf O O O Hf O Hf O O Hf O O O P O O O P O O O O P O O P O O P O P O O O O P O P", "tags": "1110001111100100011011100101100111000101100000110010101100000111001000012121221112122112221111122121211122121111212222112211112222121122222211211111111111111111111111111111", "positions_angstrom": [[1.897, 2.431, 10.513], [2.702, 3.818, 10.855], [6.525, 7.216, 8.987], [1.159, 3.825, 5.813], [6.919, 7.622, 5.829], [6.469, 1.469, 6.05], [10.142, 4.034, 9.672], [0.046, 4.483, 11.17], [-0.046, 1.766, 14.463], [6.713, 2.145, 10.571], [3.74, 9.154, 11.148], [8.874, 3.632, 6.138], [10.361, 4.846, 8.314], [3.488, 3.602, 12.218], [3.841, 4.795, 5.617], [1.033, 4.197, 7.4], [7.846, 0.888, 6.728], [7.041, 0.789, 9.781], [4.572, 9.384, 9.77], [4.77, 3.497, 5.218], [8.268, 6.544, 11.343], [9.997, 0.816, 10.13], [1.622, 7.973, 12.175], [8.081, 8.376, 6.713], [1.217, 0.791, 8.05], [9.246, 5.291, 11.678], [1.856, 8.238, 7.231], [3.264, 8.03, 12.208], [0.618, 10.44, 9.242], [8.982, 2.022, 6.432], [10.392, 9.069, 8.682], [5.849, 4.557, 12.302], [5.386, 7.98, 9.806], [7.004, 6.837, 12.318], [2.26, 1.358, 6.947], [3.602, 4.779, 7.216], [3.718, 9.927, 8.44], [9.784, 2.593, 13.306], [2.317, 4.683, 5.024], [0.251, 3.355, 12.306], [2.5, 1.053, 11.192], [7.567, 8.204, 8.272], [1.594, 2.268, 5.798], [10.159, 4.002, 5.187], [4.715, 6.122, 5.295], [6.066, 3.047, 6.101], [1.584, 5.022, 10.951], [5.746, 10.427, 9.661], [0.318, 7.854, 7.706], [0.245, 6.421, 8.48], [1.765, 10.34, 10.348], [8.157, 9.908, 6.171], [2.101, 0.778, 12.737], [4.162, 3.597, 8.158], [7.187, 4.976, 15.325], [5.567, 6.084, 12.62], [7.372, 3.883, 5.577], [3.384, 2.216, 7.759], [7.768, 0.681, 8.313], [3.17, 9.232, 7.064], [5.41, 7.195, 6.305], [3.886, 4.008, 9.699], [7.508, 6.306, 9.905], [0.007, 8.225, 12.509], [5.585, 6.609, 7.82], [2.811, 0.039, 6.171], [4.084, 1.283, 11.049], [9.612, 7.793, 6.585], [8.996, 4.578, 7.461], [4.389, 8.449, 6.373], [5.712, 3.369, 7.673], [4.167, 6.686, 11.94], [3.537, 9.59, 24.228], [7.946, -0.176, 10.885], [5.009, 9.591, 22.844], [2.547, 9.082, 20.459], [2.244, 7.848, 24.601], [7.53, 6.09, 22.649], [8.943, 1.539, 12.328], [1.101, 7.787, 20.97], [5.245, 2.635, 11.958], [7.533, 2.59, 22.65], [4.893, 1.38, 13.638], [3.537, 2.591, 24.231], [6.121, 4.344, 23.135], [8.97, 3.232, 20.172], [1.575, 0.721, 14.616], [5.004, 6.092, 22.841], [-0.562, 0.84, 24.652], [-0.562, 7.842, 24.654], [6.906, -0.833, 20.249], [1.06, 4.398, 21.07], [8.959, 2.97, 18.263], [6.41, 0.901, 20.99], [7.917, 4.872, 18.117], [2.284, 9.592, 22.643], [4.685, 7.84, 24.656], [7.922, 7.469, 16.504], [8.789, 2.59, 24.232], [10.156, 7.855, 13.987], [0.871, 4.345, 23.129], [0.083, 4.079, 17.275], [3.63, 7.217, 20.715], [1.365, 9.505, 15.372], [0.874, 0.843, 23.128], [-0.247, 6.094, 22.838], [9.016, 9.831, 15.677], [6.124, 0.841, 23.136], [8.283, 2.779, 16.141], [-0.52, 1.118, 18.285], [4.537, 8.898, 18.131], [1.873, 5.965, 20.519], [5.009, 2.592, 22.844], [8.905, -0.566, 19.828], [0.873, 7.843, 23.127], [-0.242, 9.593, 22.838], [-0.564, 4.342, 24.654], [4.682, 4.342, 24.657], [0.477, 6.402, 16.288], [5.331, 6.306, 20.432], [8.787, 6.092, 24.231], [7.535, 9.585, 22.651], [4.108, 0.476, 17.405], [0.935, -0.155, 19.904], [6.001, 4.429, 20.876], [7.284, 9.312, 16.207], [2.282, 2.593, 22.647], [8.792, 9.589, 24.23], [7.496, 4.344, 24.605], [7.498, 0.843, 24.606], [6.786, 5.961, 17.175], [2.242, 4.347, 24.6], [0.903, 6.017, 18.699], [6.629, 9.547, 18.125], [6.123, 7.842, 23.134], [2.278, 6.101, 22.645], [-0.243, 2.594, 22.839], [2.246, 0.844, 24.6], [3.534, 6.093, 24.229], [4.686, 0.841, 24.657], [-0.152, 8.4, 16.02], [7.169, 2.244, 18.642], [7.496, 7.841, 24.607], [7.121, 2.771, 20.535], [6.635, 2.788, 14.261], [6.278, 8.824, 14.321], [9.422, 7.705, 11.387], [5.709, 1.68, 14.869], [5.558, 7.007, 18.514], [4.632, 9.616, 19.943], [4.709, 8.157, 16.065], [9.279, 0.346, 11.419], [2.409, 4.948, 16.975], [4.894, 4.864, 17.074], [6.44, 0.609, 15.542], [3.553, 5.046, 19.251], [3.65, 4.548, 17.832], [3.791, 8.532, 13.718], [8.783, 3.737, 13.868], [-0.325, -0.233, 18.998], [4.874, 2.444, 15.957], [2.693, 8.556, 18.529], [0.835, 5.377, 17.347], [10.144, 9.89, 12.229], [3.743, 1.811, 16.894], [5.228, 6.538, 14.204], [6.428, 7.843, 20.968], [-0.136, 9.145, 17.94], [3.571, 2.919, 17.976], [5.018, 8.044, 14.585], [2.527, 1.822, 15.985], [7.79, 3.645, 15.058]]}, "run_times": ["melt and quench of 2 cells with the learned potential PET-MAD, 64 runs (172 atoms): 2,562 to 6,478 s each on 4 vCPUs (AMD EPYC, Intel Xeon).", "r²SCAN relaxation, 127 runs (172 atoms): 106 to 929 s each on 16 vCPUs (AMD EPYC, Intel Xeon).", "HSE06 single point, 4 runs (172 atoms): 365 to 768 s each on 16 vCPUs (AMD EPYC, Intel Xeon)."]}